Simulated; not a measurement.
{"formula": "Mg3Co2P2", "space_group": "Cmcm", "property": "plasma frequency and Fermi velocity", "method": {"name": "r²SCAN", "program": "The DFT code and BoltzTraP2 26.3.1", "known_error": "In our tests on 28 metals, its plasma frequencies missed the measured ones by 13% in the median and were mostly too high, most of all in the magnets Fe and FeSn, at 1.7 and 2.6 times the measured."}, "notes": ["BoltzTraP2 interpolated the bands from 1215 irreducible k-points. The sums over the Fermi surface are at 300 K, without spin–orbit coupling. The plasma frequency is Drude's, unscreened. All electrons are taken to have one mean free path λ, which isn't calculated. Correlations that make electrons heavier are left out.", "The remaining notes are on the crystal's structure and ground state.", "r²SCAN puts the magnetic metals Cr, Fe and Co too low in energy beside many of their compounds, so one that has been made can seem unstable, most of all where that element is among its competing phases."], "values": {"plasma_frequency_eV": 4.1, "rms_fermi_velocity_1e5_m_per_s": 5.56, "resistivity_times_mean_free_path_1e-16_ohm_m2": 17.6, "lowest_plasma_frequency_eV": 1.87, "highest_plasma_frequency_eV": 6.48, "resistivity_times_mean_free_path_along_best_axis_1e-16_ohm_m2": 7.58, "resistivity_times_mean_free_path_along_worst_axis_1e-16_ohm_m2": 59.2}, "structure": {"cell": {"a": 3.673, "b": 9.474, "c": 11.622}, "sites": [["Mg", "4c", 0, 0.0129, 0.25], ["Mg", "8f", 0, 0.2785, 0.6045], ["Co", "8f", 0, 0.4331, 0.0868], ["P", "4a", 0, 0, 0], ["P", "4c", 0, 0.3061, 0.25]], "relaxed_in": "r²SCAN", "starting_structure": "a calculated one from the Open Quantum Materials Database"}, "ground_state": {"method": "r²SCAN", "program": "dft", "energy_above_hull_meV_per_atom": 96, "magnetic_order": "none"}, "notes_on_the_results": {"notes": ["The plasma frequency is 6.48 eV along a, 2.22 along c and 1.87 along b, with a root mean square of 4.10. On their own k-mesh, these sums have 0.30 states per eV and atom at the Fermi level.", "The resistivity times λ is 7.58 × 10⁻¹⁶ Ω m² along a, 45.8 along c and 59.2 along b, with a harmonic mean of 17.6."]}, "run_times": {"this_property": ["r²SCAN single point with band energies, 7 runs (14 atoms, 288 k-points): from 10 s (bands at 96 k-points) to 30 s (bands at 1,215 k-points) on 16 vCPUs (AMD EPYC), summing to 2.4 min.", "BoltzTraP2, band interpolation and Boltzmann transport, 4 runs (14 atoms, 7 bands): from 5 s (96 irreducible k-points) to 13 s (1,215 irreducible k-points) on 4 vCPUs (AMD EPYC), summing to 30 s.", "Together these used 40 vCPU-minutes."]}}